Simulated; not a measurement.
{"what": "Modifying a surface, as before an etch: added I, on bare Si(100), with buckled dimers (p(2×2))", "coverage": "8 I atoms in the cell, which is 6.8 per nm², or 1 for each (1×1) cell of the unreconstructed face", "series": "The coverage changes, through 2, 4, 6, 8, 10, 12 and 16 in the cell.", "method": "Plane-wave PAW DFT in our DFT code, with a smooth cutoff centred on 570 eV, a Γ-centred 3×3 mesh, a dipole correction, and Gaussian smearing of 0.02 eV, extrapolated to zero. Slabs and gases were relaxed in r²SCAN+rVV10. RPBE, rev-vdW-DF2 and HSE06 are single points on the r²SCAN+rVV10 structures and lattice, and of those only rev-vdW-DF2 has dispersion. The cell keeps the untreated lattice, so a modified layer can be strained. Energies have no zero-point, thermal or spin–orbit terms, and none is a barrier. Each slab's energy had a search for lower electronic states, spin-polarised ones included (a lighter one in HSE06). Each gas is the lowest of a few shapes, in each functional's own lowest spin, which needn't be the measured ground state.", "starting_surface": "H₁₆Si₅₆, over 118.2 Å². The slab was cut from the bulk crystal, with 7 atomic layers and an H-capped back. The lowest 2 layers and their H are held. The p(2×2) buckling stands in for the real face's closely related c(4×2).", "search": "Basin hopping with short anneals, on the learned potentials PET-MAD-XS and PET-MAD-S (1.6), which have no spin, tried 6,704 structures, with the added atoms on the surface, in its bonds and beneath it. The lowest structures on like materials, from other starting surfaces, at a lower coverage (repeated at other sites) and with other added elements were also tried here, first on a learned potential. The surface's own atoms could move, but none was added or lost. A structure didn't count if a molecule had come off, if two like added atoms had bonded, if one lay among the held atoms, or if it stood over 6 Å above the starting top. DFT calculated 5 of them and relaxed 3, with PET-MAD-S choosing the optimiser's steps. The lowest in this cell needn't be the real surface's form, nor one that it can reach.", "known_errors": "This kind's check against measurements passed for structures, and missed for energies and levels. In r²SCAN+rVV10, 25 bond lengths of adatoms on metals, Si and Ge were off by a mean 1.3% (0.03 Å), and the commonest site was right in all 30 layers, though for I on Ni(100) the lowest structure was a rebuilt one, and not the measured overlayer. It overbound H, O, Cl and I on metals by a mean 12% of the bond to the free atom (0.41 eV in 14 cases, against a mark of 8%), and by 28% in the four with a halogen. On those 14, rev-vdW-DF2 erred by 12% and RPBE by 5%. They take the lowest calculated coverage, which can be below the measured one. In r²SCAN+rVV10, eight changes of a work function, ionisation energy or electron affinity were off by a mean 38% (0.51 eV, against a mark of 25%), and 11 of 12 measured signs were right. The largest error was 87% (2.6 eV), for O on diamond, where the search found a rebuilt layer that the real surface needn't have. No binding energy was checked on a semiconductor. Against nine measured enthalpies of reactions among main-group gases, the bare electronic energies were off by a mean 2% (0.16 eV) in r²SCAN+rVV10, 8% in RPBE, 5% in rev-vdW-DF2 and 2% in HSE06. Against four of tungsten's fluorides, which also lack spin–orbit coupling, r²SCAN+rVV10 overbound by a mean 7% (0.9 eV). Removal energies haven't been checked against measurements, and aren't etch rates. They can jump by several eV between coverages, with how well the hole heals. Of about 1,600 whose remaining atoms another calculation also reached, a fifth were over 10% lower with the rest in its lowest known form. RPBE's removal energies can be far below the others'. In one test each on Si, TiN and HfO₂, relaxing the slabs in RPBE at its own volume raised them by 1, 5 and 19% (up to 0.65 eV), which closed under a fifth of that difference. A second search, twice as hard and from another seed, ended over 0.05 eV a cell above or below the first in 3 of 78 plain overlayers, and in 33 of 76 rebuilt layers. Those 33 differed by a median 3% of the mean reaction energy (0.04 eV), and four by over 10%. On the same structures and one k-point, VASP differed from our DFT code by a mean 0.7% in both 173 reaction energies (0.01 eV) and 100 removal energies (0.03 eV).", "lowest_structure_in_r²SCAN+rVV10": "The added atoms lie on the surface, and break none of its back bonds.", "reaction_energies_eV (negative is downhill)": [{"reaction": "1/2 I₂(g) → I(surface)", "mean_from_the_starting_surface": {"r²SCAN+rVV10": -1.93, "RPBE": -1.29, "rev-vdW-DF2": -1.75, "HSE06": -1.67}, "methods_on_its_sign": "they agree", "mean_from_6_to_8_in_the_cell": {"r²SCAN+rVV10": -1.76, "RPBE": -0.9, "rev-vdW-DF2": -1.56, "HSE06": -1.39}}, {"reaction": "I(g) → I(surface)", "mean_from_the_starting_surface": {"r²SCAN+rVV10": -2.98, "RPBE": -2.29, "rev-vdW-DF2": -2.87, "HSE06": -2.7}, "methods_on_its_sign": "they agree"}, {"reaction": "HI(g) → I(surface) + 1/2 H₂(g)", "mean_from_the_starting_surface": {"r²SCAN+rVV10": -1.88, "RPBE": -1.26, "rev-vdW-DF2": -1.74, "HSE06": -1.59}, "methods_on_its_sign": "they agree"}], "taking_off_an_atom": {"about": "The energy to take one atom of the surface into the gas, alone or with ligands from within 5 Å. PET-MAD-S ranked up to 12 unlike atoms that have enough within that reach, mostly with only their own and the nearest others, and DFT relaxed what the easiest of those left behind. That had no further search, so each value is an upper bound on its reaction's energy in this cell. A lone atom was taken from a modified site. Bonds and moves are net changes, since a like atom can drop into the hole. Only these products were tried.", "from_this_surface": [{"leaves_as": "SiI(g)", "its_unpaired_electrons_in_r²SCAN+rVV10": 1, "energy_eV": {"r²SCAN+rVV10": 5.55, "RPBE": 3.94, "rev-vdW-DF2": 5.06, "HSE06": 5.12}, "methods_on_the_sign": "they agree", "bonds_cut": {"Si–Si": 3}, "its_ligands": "It had 1 of its 1 ligand already.", "atoms_tried": 3, "largest_move_of_the_rest_Å": 2.48}, {"leaves_as": "SiI₂(g)", "its_unpaired_electrons_in_r²SCAN+rVV10": 0, "energy_eV": {"r²SCAN+rVV10": 5.27, "RPBE": 2.84, "rev-vdW-DF2": 4.49, "HSE06": 4.44}, "methods_on_the_sign": "they agree", "bonds_cut": {"Si–Si": 3, "Si–I": 1}, "its_ligands": "It had 1 of its 2 ligands, and took 1 from other atoms.", "atoms_tried": 3, "largest_move_of_the_rest_Å": 0.94}, {"leaves_as": "SiI₄(g)", "its_unpaired_electrons_in_r²SCAN+rVV10": 0, "energy_eV": {"r²SCAN+rVV10": 6.04, "RPBE": 3.13, "rev-vdW-DF2": 5.39, "HSE06": 4.93}, "methods_on_the_sign": "they agree", "bonds_cut": {"Si–I": 3, "Si–Si": 3}, "its_ligands": "It had 1 of its 4 ligands, and took 3 from other atoms.", "atoms_tried": 2, "largest_move_of_the_rest_Å": 1.05, "with_the_rest_in_its_lowest_known_form": {"about": "Another calculation reached a lower structure of the remaining atoms, by taking SiI₂ off the surface with added I (6 in the cell). Getting there from this one may take several hops, which weren't calculated.", "energy_eV": {"r²SCAN+rVV10": 5.93, "RPBE": 3.01, "rev-vdW-DF2": 5.28, "HSE06": 4.9}}}], "from_the_starting_surface": [{"leaves_as": "Si(g)", "its_unpaired_electrons_in_r²SCAN+rVV10": 2, "energy_eV": {"r²SCAN+rVV10": 6.2, "RPBE": 5.56, "rev-vdW-DF2": 5.83, "HSE06": 6.2}, "methods_on_the_sign": "they agree", "bonds_cut": {"Si–Si": 3}, "atoms_tried": 4, "largest_move_of_the_rest_Å": 0.83}]}, "the_modified_layer": {"about": "All in r²SCAN+rVV10, as means over each group. For the surface's own atoms, two numbers are the values before and after the modification. Bonds are judged by distance. A back bond joins two of the starting surface's atoms, other than H and terminal groups, and counts as broken once it's 25% longer or another atom has gone into it. ICOHP (more negative for a stronger covalent bond, and not a bond energy) and the bond order ICOBI come from our DFT code's own, still provisional projection, and compare only between bonds of the same elements. Bader's charges are left out where their basins are in doubt. Löwdin's depend on the projection, and show only trends.", "added_atoms": [{"atoms": "8 I, bonded to 1 Si", "height_over_those_Å": 2.26, "Bader_charge_e": -0.52, "Löwdin_charge_e": -0.05, "I–Si": {"length_Å": 2.455, "ICOHP_eV": -5.49, "ICOBI": 0.96}}], "lowest_and_highest_added_atom_over_the_starting_top_Å": [1.71, 2.22], "mean_distance_to_the_nearest_like_added_atom_Å": {"I": 3.76}, "the_surface's_atoms": [{"atoms": "8 Si, bonded to 1 I of the added atoms", "rise_Å": 0.07, "Bader_charge_e": [-0.01, 0.46], "change_of_Löwdin_charge_e": 0.11, "back_bonds_an_atom": {"before": 3.0, "kept": 3.0}, "kept_back_bonds": {"to": "Si", "length_Å": [2.352, 2.372], "ICOHP_eV": [-5.59, -5.26], "ICOBI": [1.001, 0.882]}}], "broken_back_bonds_in_the_cell": 0}, "levels_eV": {"about": "The edges are the highest filled and lowest empty levels on the mesh, from the vacuum over the top face. The whole slab's are often states of its untreated back, so the upper half's take only levels with a third or more of their weight above about the starting slab's middle, and can jump by 1 eV or more as a level crosses that share. They are a thin slab's, which may be surface states, and aren't the bulk's ionisation energy or electron affinity.", "edges": {"r²SCAN+rVV10": {"before": {"whole_slab": [-5.34, -4.99], "upper_half": [-5.34, -4.99]}, "after": {"whole_slab": [-5.51, -4.34], "upper_half": [-5.51, -4.34]}}, "HSE06": {"before": {"whole_slab": [-5.5, -4.79], "upper_half": [-5.5, -4.79]}, "after": {"whole_slab": [-5.81, -4.21], "upper_half": [-5.81, -4.21]}}}, "rise_of_the_vacuum_level_over_the_held_atoms'_potential": {"r²SCAN+rVV10": 0.09, "RPBE": 0.07, "rev-vdW-DF2": 0.11, "HSE06": 0.17}}, "other_structures": {"others_that_r²SCAN+rVV10_relaxed_to_within_0.01_to_0.2_eV_a_cell": 0}, "structure": {"about": "Relaxed in r²SCAN+rVV10, in Cartesian Å, and without its 48 deepest atoms.", "cell": [[10.872, 0.0, 0.0], [0.0, 10.872, 0.0], [0.0, 0.0, 29.0]], "added": ["I 8.53 10.49 13.44", "I 3.10 5.06 13.44", "I 2.34 0.38 13.44", "I 7.77 5.82 13.44", "I 4.97 8.62 12.93", "I 10.41 3.18 12.93", "I 0.47 7.69 12.93", "I 5.90 2.25 12.93"], "others": ["Si 8.72 10.30 11.00", "Si 2.15 0.57 11.00", "Si 3.29 4.87 11.00", "Si 7.58 6.01 11.00", "Si 5.88 7.71 10.85", "Si 0.45 2.27 10.85", "Si 4.99 3.17 10.85", "Si 10.42 8.60 10.85", "Si 6.89 9.47 9.72", "Si 1.46 4.04 9.72", "Si 4.12 6.70 9.72", "Si 9.55 1.26 9.72", "Si 9.41 6.84 9.72", "Si 3.98 1.40 9.72", "Si 6.75 4.18 9.72", "Si 1.32 9.61 9.72", "Si 0.00 5.44 8.48", "Si 5.44 0.00 8.48", "Si 2.72 8.15 8.48", "Si 8.15 2.72 8.48", "Si 10.87 0.00 8.24", "Si 2.72 2.72 8.24", "Si 5.44 5.44 8.24", "Si 8.15 8.15 8.24"]}, "beyond_DFT": {"method": "The RPA is exact exchange and the random-phase approximation's correlation on PBEsol's orbitals, in our DFT code, as single points without spin on the r²SCAN+rVV10 structures, and rSE adds renormalised single excitations. The slabs have one shifted k-point, or 2×2 where that needed a large correction, and 10 Å or more of vacuum, and the response a cutoff of 200 eV, with our DFT code's own corrections for the mesh and that cutoff. A 2×2 mesh moved three such energies by at most 2%, and six with large corrections by 1 to 22% (about 0.02 eV at most). 400 eV moved three on Si(100) by about 1%. These values haven't been checked against measurements.", "k_mesh": "1×1", "reaction": "1/2 I₂(g) → I(surface)", "mean_from_the_starting_surface_eV": {"RPA": -1.83, "RPA+rSE": -1.89}}, "run_times": ["r²SCAN+rVV10 relaxation of the starting surface in our DFT code, with other functionals' single points (72 atoms): 426 s on 16 vCPUs (AMD EPYC).", "r²SCAN+rVV10 relaxations of a gas in our DFT code, with other functionals' single points, 8 runs (1 to 5 atoms): 29 to 745 s each on 8 vCPUs (AMD EPYC).", "r²SCAN+rVV10 relaxations with the treatment undone, in our DFT code (72 atoms): 481 s on 16 vCPUs (AMD EPYC 9755).", "r²SCAN+rVV10 relaxations of the surfaces that products leave behind, in our DFT code, with other functionals' single points, 2 runs (71 to 75 atoms): 1,084 to 6,492 s each on 16 vCPUs (AMD EPYC, Intel Xeon).", "HSE06 single points in our DFT code, from r²SCAN+rVV10's states (71 atoms): 52 s on one H200.", "basin hopping on the learned potentials PET-MAD-XS and PET-MAD-S (1.6), 2 runs (80 atoms): 1,118 to 1,244 s each on 16 vCPUs (AMD EPYC, Intel Xeon).", "r²SCAN+rVV10 relaxations of a coverage's candidates in our DFT code, with other functionals' single points (80 atoms): 828 s on 16 vCPUs (Intel Xeon).", "relaxations with a learned potential, and not DFT, 3 runs (80 atoms): 1 s each on one shared H100.", "HSE06 single points in our DFT code, from r²SCAN+rVV10's states (80 atoms): 83 s on one H100.", "a look for atoms to remove, on the learned potential PET-MAD-S (1.6): 44 s on 16 vCPUs (AMD EPYC 9755).", "the RPA on PBEsol's orbitals, in our DFT code, 2 runs (2 to 80 atoms): 19 to 44 s each on one H100.", "the RPA on PBEsol's orbitals, in our DFT code (72 atoms): 31 s on one H200."]}